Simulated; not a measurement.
{"title": "A matched pair for the selective deposition of HfO₂: HfCl₄, with hexyne as the inhibitor, on Cu(111) and on SiOCH", "precursor": "HfCl₄ [hafnium tetrachloride]", "inhibitor": "hexyne [3-hexyne]", "co-reactant": "H₂O [water]", "series": ["Selective deposition: each precursor, after hexyne [3-hexyne], on two surfaces. The first is bare Cu(111), and the second is methylated amorphous SiO₂ (a model of SiOCH), with 2.8 Si–CH₃ and 1.4 OH per nm²", "Selective deposition: HfCl₄ [hafnium tetrachloride], after each inhibitor, on two surfaces. The first is bare Cu(111), and the second is methylated amorphous SiO₂ (a model of SiOCH), with 2.8 Si–CH₃ and 1.4 OH per nm²", "Selective deposition: HfCl₄ [hafnium tetrachloride], after hexyne [3-hexyne], on two surfaces. The first is bare Cu(111), and the second is each member in turn"], "method": "Plane-wave PAW DFT, on periodic slabs. Learned potentials quenched any glass and proposed the poses and paths, and r²SCAN+rVV10 refined the lowest, so it gives the structures, bond lengths and charges. The other functionals' energies are single points on those structures, with hybrids only where the slab has a gap. A lower pose or path may exist, and only a few sorts of first reaction were searched. On a layer those were up to three sorts at what is left of the surface, and one attack on the inhibitor.", "known_errors": "Such calculations failed our test of whether they predict a measured selectivity. A kinetic rule, which we fixed beforehand, turned their energies into a call of growth on one surface, on the other, or with no selectivity. It was right for 22 of 50 published cases (44%), where always saying “no selectivity” is right for 25. Of the 25 selective cases it got 6 and had 3 backwards, and it called 9 of the other 25 selective. Where all the functionals agreed it was right for 19 of 38. On 24 further cases it got 11, as does that same guess. This tests the slabs, the energies and that rule together, and says nothing of any one energy's accuracy. The simpler comparisons of rates that are given here weren't tested themselves, and neither they nor the methods' agreement should be read as a forecast of whether or where a film grows. Each surface is one small, ideal patch, which is taken to stay as it is. A rate is that of the most reactive site that was found, however scarce, so a face with few such sites can seem as reactive as one with many. Steps, grain boundaries, dirt, later reactions, the precursor's decomposition in the gas and the growth of nuclei are left out, so a ratio of first steps' rates isn't a film's selectivity. This method's transition states missed our check against measurements: r²SCAN+rVV10 put 18 of 19, mostly of small molecules on silicon and metals, lower against the gas than experiments do, and was off by 0.38 eV on average (76% of their mean size, or 3.7 decades in a rate at 250 °C), and rev-vdW-DF2 by 0.30 eV (59%). A second check judged r²SCAN+rVV10's mean errors by pass marks that we fixed beforehand. Its measurements are mostly of small molecules, and its desorptions mostly of weakly bound ones, near 200 K. The 55 free-energy barriers to desorption from metals were 22% off, mostly too high, which passes, but is no better than guessing one value for all (rev-vdW-DF2 was 30% off, mostly too low, and misses). Without Au and Ag r²SCAN+rVV10's error is 32%, which would miss. The 31 on bare oxides and graphite were 18% off, which passes (rev-vdW-DF2 was 29% off, and misses). The 20 prefactors of desorption were 1.5 decades off, mostly too high, which only just passes, but is no better than guessing one value for all. The 16 free-energy barriers to a first reaction on metals were 26% off, mostly too low, which misses (rev-vdW-DF2 was 26% off, mostly too low, and misses). The 14 free-energy barriers to a layer's decomposition on metals were 51% off, mostly too high, which misses, and is no better than guessing one value for all (rev-vdW-DF2 was 50% off, and misses). The worst was four times too high, in a perfect layer that left its fragments no free site, and 3 more layers gave no value. The 10 chances that a precursor reacts at a collision were 4.2 decades off, too high in 8, which misses, and is no better than guessing one value for all (rev-vdW-DF2 was 4.0 decades off, too high in 8, and misses). About half of those references are our estimates from the dose that saturates a face, whereas the calculation is for its best site. The 12 chances that H₂ or CH₄ reacts at a collision with a metal were 1.6 decades off, too high in 12, which passes (rev-vdW-DF2 was 1.0 decades off, too high in 10, and passes). The 43 full layers' densities were 27% off, which misses. On metals the outcome was right for 42 of 43 molecules that react on heating, and 18 of 27 that leave whole, which misses. Another 5 of its slowest cases hadn't ended. No rate was checked for a precursor of Mo, Ru or Hf, on a native oxide, or for any precursor on a layer. The SiOCH slab may not be in its lowest form. ", "definitions": "Energies are electronic ones, in eV, with no zero-point term. A binding energy, a top and a reaction energy count from the surface and the molecule apart, and are negative where they lie lower. A reaction's top is its highest saddle, or what stands in for one, and its products may lie higher still. Its barrier is that top above the whole molecule's bound state, as it's given. No barrier was searched between that state and the gas or a path's start, so the desorption barrier is taken as the binding's size. A reaction's values are those of the site where its path was followed, and its product may lie lower at another. A table of the fastest reaction's rates takes each method's own fastest at each temperature. But on a layer each reaction's way in from the gas was followed too, and gives the top where it's the harder step. A layer's loss counts from the intact layer, with any co-reactant apart. It's that of one of the better-held molecules, so a weaker one may go sooner, and the last ones later. A method that has no value for it is given r²SCAN+rVV10's in the fates. Those and the uptakes are a freshly dosed layer's, before any co-reactant. A star marks what is bound to the surface, and ·H a molecule or ligand that has taken up a hydrogen.", "rates": {"about": "Rates are by transition-state theory, from each named method's energies on r²SCAN+rVV10's structures, with a value for each temperature. The spread is the range of the methods' logarithms. rev-vdW-DF2 and optB88-vdW are close kin, so their agreement shows little. Gases are ideal, with their translation, rigid rotation, symmetry number and spin. Calculated vibrations are r²SCAN+rVV10's harmonic ones, of the whole molecule and of the surface's light atoms that it engages. A small imaginary one counts as real, and any under 50 cm⁻¹ is raised to that. Vibrations from the clean face are r²SCAN+rVV10's harmonic ones for the same sort of state without the inhibitor, so they leave out any entropy that crowding takes. Estimated vibrations come from a rule of ours, which turns a gas's rigid motions into soft vibrations and is fitted to calculated ones, so their prefactors are only typical ones. On 919 calculated states, most of them outside that fit, it misses the free energy's thermal part by 12% on average (about 13-fold in a rate at 280 °C), and by far more with bulky ligands, so it's shifted to match a like calculated state where there is one. Every site is taken to cover 0.2 nm², to match the calculated one, to ignore its neighbours and to trap each molecule that strikes it while it's empty. Desorption follows from that by detailed balance. “At once” marks a constant over kT/h, about 10¹³ s⁻¹, where this theory fails and no spread is given. A reaction's rate is how fast an unreacted site is converted for good, if that were its only reaction. A product can fall back until its by-product leaves, or until a further step uses it up, which is assumed to take a second. Only the time that a site spends unreacted is counted, so a rate can exceed that step's. A layer's group that leaves as a molecule counts as lost only once it's in the gas. An H atom that splits off an arriving molecule on a metal is assumed not to return. The rate includes the wait for a molecule, so it can't exceed the collisions, and methods that all reach that limit may still differ on the barrier. Tunnelling, other conformers and a weakly bound molecule's free gliding are left out, so the spread isn't the whole error. These are single steps on an ideal face, and not rates of growth.", "celsius": [150, 250, 350], "pressures_Pa": {"precursor": 10, "inhibitor": 100, "co-reactant": 100}}, "surfaces": {"Cu(111)": {"is": "bare Cu(111)", "work_function_eV": {"r²SCAN+rVV10": 4.93}}, "SiOCH": {"is": "methylated amorphous SiO₂ (a model of SiOCH), with 2.8 Si–CH₃ and 1.4 OH per nm²", "note": "This is one patch of 1.5 nm² of one glass, whose sites differ from each other and from other patches'. It has strained small rings, and hollows about 5 Å deep. Its methyls are all on top, where a real low-k film also has them inside, and often pores.", "slab's_band_edges_from_the_vacuum_eV": {"r²SCAN+rVV10": {"highest_filled": -7.73, "lowest_empty": -1.43}, "HSE06-D3(BJ)": {"highest_filled": -8.57, "lowest_empty": -1.24}}}}, "precursor_on_the_clean_surfaces": {"Cu(111)": {"cell": "0.88 nm², 64 atoms before the gas, 4×4 k-points and 510 eV", "whole_molecule": {"shortest_distances_Å": {"its Hf to the face's Cu": 2.51, "its Cl to the face's Cu": 2.43}, "its_most_stretched_bond": "Hf–Cl, by 8%", "bader_charge_of_the_bound_molecule_e": -0.3, "binding_energy_eV": {"r²SCAN+rVV10": -1.24, "rev-vdW-DF2": -0.72, "optB88-vdW": -0.78, "spread": "0.52 eV (42%)"}, "vibrations": "calculated", "desorption": {"log10_prefactor_per_second_at_250_C": 16.5, "log10_rate_constant_per_second": {"r²SCAN+rVV10": [3.0, 5.6, 7.4], "rev-vdW-DF2": [9.2, 10.6, 11.6], "optB88-vdW": [8.5, 10.1, 11.1], "spread": [6.2, 5.0, 4.2]}}}, "fastest_reaction_by_r²SCAN+rVV10_at_250_C": {"equation": "HfCl₄ → HfCl₃* + Cl*", "doubts": ["Some of these results are doubtful; see the notes after them."], "sort": "scission of its Hf–Cl bond", "lengths_at_its_top_Å": {"Hf–Cl, parting": 2.95}, "bader_charge_of_the_gas's_atoms_at_its_end_e": -0.21, "barrier_eV": {"r²SCAN+rVV10": 0.13, "rev-vdW-DF2": 0.08, "optB88-vdW": 0.08, "spread": "0.05 eV (38%)"}, "top_eV": {"r²SCAN+rVV10": -1.11, "rev-vdW-DF2": -0.64, "optB88-vdW": -0.7, "spread": "0.47 eV (42%)"}, "reaction_energy_eV": {"r²SCAN+rVV10": -1.19, "rev-vdW-DF2": -0.71, "optB88-vdW": -0.77, "spread": "0.48 eV (40%)"}, "vibrations": "calculated", "log10_prefactor_per_second_at_250_C": 12.8, "notes_on_the_results": {"doubts": ["By r²SCAN+rVV10 at 250 °C its product mostly falls back, so its rate rests on the assumed further step, and would be higher if that is quicker, as when its parts move apart on the metal or one of them desorbs."]}}, "log10_rate_of_the_fastest_reaction_per_site_per_second": {"r²SCAN+rVV10": [0.0, -1.4, -3.1], "rev-vdW-DF2": [-4.6, -6.1, -7.0], "optB88-vdW": [-3.9, -5.5, -6.5], "spread": [4.6, 4.7, 3.9]}}, "SiOCH": {"cell": "1.45 nm², 109 atoms before the gas, 1×1 k-points and 540 eV", "whole_molecule": {"shortest_distances_Å": {"its Hf to the face's O": 2.38, "its Cl to the face's H": 2.38}, "its_most_stretched_bond": "Hf–Cl, by 6%", "bader_charge_of_the_bound_molecule_e": -0.06, "binding_energy_eV": {"r²SCAN+rVV10": -0.98, "rev-vdW-DF2": -0.8, "optB88-vdW": -1.02, "HSE06-D3(BJ)": -1.08, "ωB97M-V": -1.1, "spread": "0.30 eV (31%)"}, "vibrations": "calculated", "desorption": {"log10_prefactor_per_second_at_250_C": 16.8, "log10_rate_constant_per_second": {"r²SCAN+rVV10": [6.3, 8.3, 9.6], "rev-vdW-DF2": [8.4, 10.0, 11.1], "optB88-vdW": [5.8, 7.9, 9.3], "HSE06-D3(BJ)": [5.1, 7.3, 8.8], "ωB97M-V": [4.9, 7.2, 8.7], "spread": [3.5, 2.8, 2.4]}}}, "fastest_reaction_by_r²SCAN+rVV10_at_250_C": {"equation": "O–H* + HfCl₄ → O–HfCl₃* + HCl", "sort": "exchange of its Cl with the face's O–H", "lengths_at_its_top_Å": {"O–H, parting": 1.35, "H–Cl, forming": 1.45, "Hf–O, forming": 2.02}, "barrier_eV": {"r²SCAN+rVV10": 0.69, "rev-vdW-DF2": 0.59, "optB88-vdW": 0.64, "HSE06-D3(BJ)": 0.69, "ωB97M-V": 0.88, "spread": "0.29 eV (42%)"}, "top_eV": {"r²SCAN+rVV10": -0.29, "rev-vdW-DF2": -0.22, "optB88-vdW": -0.39, "HSE06-D3(BJ)": -0.39, "ωB97M-V": -0.22, "spread": "0.17 eV (59%)"}, "reaction_energy_with_the_by_product_in_the_gas_eV": {"r²SCAN+rVV10": -0.18, "rev-vdW-DF2": -0.17, "optB88-vdW": -0.29, "HSE06-D3(BJ)": -0.32, "ωB97M-V": -0.25, "spread": "0.15 eV (83%)"}, "the_same_with_the_product_settled_to_a_lower_form_which_the_rates_do_not_use_eV": {"r²SCAN+rVV10": -0.28, "rev-vdW-DF2": -0.26, "optB88-vdW": -0.42, "HSE06-D3(BJ)": -0.46, "ωB97M-V": -0.36, "spread": "0.20 eV (71%)"}, "desorption_barrier_of_the_by_product_eV": {"r²SCAN+rVV10": 0.34, "rev-vdW-DF2": 0.27, "optB88-vdW": 0.37, "HSE06-D3(BJ)": 0.33, "ωB97M-V": 0.35, "spread": "0.10 eV (29%)"}, "vibrations": "calculated", "log10_prefactor_per_second_at_250_C": 12.4}, "log10_rate_of_the_fastest_reaction_per_site_per_second": {"r²SCAN+rVV10": [3.4, 2.7, 2.3], "rev-vdW-DF2": [2.7, 2.1, 1.7], "optB88-vdW": [4.0, 3.6, 3.0], "HSE06-D3(BJ)": [4.1, 3.6, 3.1], "ωB97M-V": [2.7, 2.1, 1.7], "spread": [1.4, 1.5, 1.4]}}}, "inhibitor_on_the_clean_surfaces": {"Cu(111)": {"cell": "0.88 nm², 64 atoms before the gas, 4×4 k-points and 510 eV", "whole_molecule": {"shortest_distances_Å": {"its C to the face's Cu": 2.06}, "its_most_stretched_bond": "C–C, by 14%", "bader_charge_of_the_bound_molecule_e": -0.64, "binding_energy_eV": {"r²SCAN+rVV10": -1.9, "rev-vdW-DF2": -1.41, "optB88-vdW": -1.36, "spread": "0.54 eV (28%)"}, "vibrations": "calculated", "desorption": {"log10_prefactor_per_second_at_250_C": 18.7, "log10_rate_constant_per_second": {"r²SCAN+rVV10": [-3.5, 0.7, 3.6], "rev-vdW-DF2": [2.3, 5.4, 7.5], "optB88-vdW": [3.0, 6.0, 8.0], "spread": [6.5, 5.3, 4.4]}}}, "fastest_reaction_by_r²SCAN+rVV10_at_250_C": {"equation": "hexyne → C₆H₉* + H*, by C–H scission", "doubts": ["Some of these results are doubtful; see the notes after them."], "sort": "scission of one of its C–H bonds", "lengths_at_its_top_Å": {"C–H, parting": 1.68}, "bader_charge_of_the_gas's_atoms_at_its_end_e": -0.85, "barrier_eV": {"r²SCAN+rVV10": 1.2, "rev-vdW-DF2": 1.21, "optB88-vdW": 1.3, "spread": "0.10 eV (8%)"}, "top_eV": {"r²SCAN+rVV10": -0.71, "rev-vdW-DF2": -0.2, "optB88-vdW": -0.06, "spread": "0.65 eV (92%)"}, "reaction_energy_eV": {"r²SCAN+rVV10": -1.31, "rev-vdW-DF2": -0.74, "optB88-vdW": -0.63, "spread": "0.68 eV (52%)"}, "vibrations": "calculated", "log10_prefactor_per_second_at_250_C": 13.7, "notes_on_the_results": {"doubts": ["By r²SCAN+rVV10 at 250 °C its H could return within a second, so its rate holds only if that H is carried off.", "Its reaction energy is that of a lower form of the product, to which no way was calculated."]}}, "log10_rate_of_the_fastest_reaction_per_site_per_second": {"r²SCAN+rVV10": [1.2, 3.6, 5.0], "rev-vdW-DF2": [1.0, 3.1, 2.9], "optB88-vdW": [0.0, 1.9, 1.7], "spread": [1.2, 1.7, 3.3]}}}, "inhibitor_layers": {"Cu(111)": {"form": "a layer of C₆H₉ from hexyne, held by C–Cu bonds (hexyne → C₆H₉* + ½ H₂)", "molecules_in_the_cell": 4, "molecules_per_nm2": 2.7, "height_Å": 4.5, "bonds_to_the_face": {"C–Cu": {"for_each_molecule": 7.0, "mean_Å": 2.12}}, "share_of_the_face_hidden_from_above": 0.88, "widest_opening_from_above_Å": 2.2, "widest_opening_with_one_missing_Å": 3.4, "energy_of_adding_the_first_eV": {"r²SCAN+rVV10": -0.95, "rev-vdW-DF2": -0.55, "optB88-vdW": -0.5, "spread": "0.45 eV (47%)"}, "loss_by_H₂O": {"equation": "C₆H₉* + H₂O → hexyne + OH*", "doubts": ["Some of these results are doubtful; see the notes after them."], "top_eV": {"r²SCAN+rVV10": 0.21, "rev-vdW-DF2": 0.33, "optB88-vdW": 0.29, "spread": "0.12 eV (57%)"}, "reaction_energy_with_the_by_product_in_the_gas_eV": {"r²SCAN+rVV10": 0.67, "rev-vdW-DF2": 0.56, "optB88-vdW": 0.51, "spread": "0.16 eV (24%)"}, "vibrations": "calculated", "log10_rate_per_molecule_per_second": {"r²SCAN+rVV10": [-1.1, -0.1, 0.2], "rev-vdW-DF2": [-1.7, -1.1, -0.7], "optB88-vdW": [-1.3, -0.7, -0.4], "spread": [0.6, 1.0, 0.9]}, "notes_on_the_results": {"doubts": ["A stretch of its way has no located saddle, and a higher one may lie there.", "The layer is crowded, in that its weakest molecule gains 0.4 eV less than a lone one in r²SCAN+rVV10. Any one molecule's loss can relieve that, so a fast loss may only thin the layer."]}}}, "SiOCH": {"no_layer": "No layer was built, since by r²SCAN+rVV10 the whole molecule leaves within a second even at 100 °C, and no reaction that was found would leave a lasting product within an hour at 1 kPa and up to 400 °C."}}, "precursor_on_a_full_layer": {"Cu(111)": {"note": "These take the layer as given, though r²SCAN+rVV10 doesn't show it to stay at 150 °C.", "cell": "1.48 nm², with 168 atoms in the slab and its layer, 2×2 k-points and a cutoff of 510 eV", "doubts": ["Some of these results are doubtful; see the notes after them."], "not_searched": ["No attack on the inhibitor was searched, since none of the usual sorts suits it and this precursor."], "whole_molecule": {"shortest_distances_Å": {"its Cl to the face's Cu": 2.57, "its Hf to an inhibitor's C": 2.31}, "height_of_its_Hf_above_the_undisturbed_layer's_highest_heavy_atom_Å": 0.2, "bader_charge_of_the_bound_molecule_e": -0.2, "binding_energy_eV": {"r²SCAN+rVV10": -0.96, "rev-vdW-DF2": -0.65, "optB88-vdW": -0.9, "spread": "0.31 eV (32%)"}, "vibrations": "estimated", "desorption": {"log10_prefactor_per_second_at_250_C": 16.8, "log10_rate_constant_per_second": {"r²SCAN+rVV10": [6.1, 8.2, 9.5], "rev-vdW-DF2": [9.8, 11.2, 12.1], "optB88-vdW": [6.9, 8.8, 10.1], "spread": [3.7, 3.0, 2.6]}}}, "fastest_reaction_by_r²SCAN+rVV10_at_250_C": {"equation": "HfCl₄ → HfCl₃* + Cl*", "doubts": ["Some of these results are doubtful; see the notes after them."], "sort": "scission of its Hf–Cl bond", "lengths_at_its_top_Å": {"Hf–Cl, parting": 3.48}, "barrier_eV": {"r²SCAN+rVV10": 0.41, "rev-vdW-DF2": 0.41, "optB88-vdW": 0.45, "spread": "0.04 eV (10%)"}, "top_eV": {"r²SCAN+rVV10": -0.56, "rev-vdW-DF2": -0.24, "optB88-vdW": -0.44, "spread": "0.32 eV (57%)"}, "reaction_energy_eV": {"r²SCAN+rVV10": -0.68, "rev-vdW-DF2": -0.35, "optB88-vdW": -0.53, "spread": "0.33 eV (49%)"}, "vibrations": "from the clean face and estimated", "log10_prefactor_per_second_at_250_C": 13.1, "notes_on_the_results": {"doubts": ["By r²SCAN+rVV10 at 250 °C its product mostly falls back, so its rate rests on the assumed further step, and would be higher if that is quicker.", "The search moved inhibitors by up to 1.9 Å across the face, and the energies include that. No barrier to those moves was calculated, so the layer may block more than this shows."]}}, "log10_rate_of_the_fastest_reaction_per_site_per_second": {"r²SCAN+rVV10": [-5.0, -6.4, -7.3], "rev-vdW-DF2": [-8.9, -9.6, -9.9], "optB88-vdW": [-6.8, -7.8, -8.5], "spread": [3.9, 3.2, 2.6]}, "notes_on_the_results": {"doubts": ["The search moved inhibitors by up to 1.9 Å across the face, and the energies include that. No barrier to those moves was calculated, so the layer may block more than this shows."]}}}, "precursor_on_a_layer_with_one_molecule_missing": {"Cu(111)": "Its search failed, or found no lasting reaction though the full layer's did, so no value is given."}, "comparison": {"about": "These are calculated steps on ideal slabs, and no forecast of whether or where a film grows, even where the methods agree. A rule that we built on such steps called 22 of 50 published cases of selective deposition rightly (44%), where always saying “no selectivity” gets 25. What follows comes from the same states as the rates above. The precursor's uptake is how often an empty site gains it for at least a second. Where the bound molecule stays that long, every collision is assumed to count, less any that a calculated saddle before that state turns back. Otherwise it's the collisions times the chance of its likeliest reaction that leaves its central atom there. It has a range where a product can fall back or carry that atom off, or where the whole molecule, if it ignored its neighbours, would fill most sites but leaves within a second, as the further step that uses that state up takes a second or no time. Where r²SCAN+rVV10 has a by-product leave within that second, its calculated exit is the further step, and gives no range. By our own criterion the inhibitor stays where a lone molecule takes the layer's form within 100 s at 100 Pa, and then can't return to the gas within a second. A form that loses an H to a metal, or an acidic one to a bare metallic nitride's N or a metal's adsorbed O (whose hop to the metal is assumed), stays instead unless it's over 0.2 eV uphill in free energy, with that H adsorbed or gone as H₂ at 0.1 Pa, and always where we lack the H's energy. The layer is then taken to be complete, unless heat removes one of its molecules, or takes one over the top of a scission on a metal (other than a β hydrogen's), within a second, which may only thin it, and the precursor then has no rate. Nor has it where a form that wouldn't last crosses such a top, or loses one of two fragments other than H, sooner than it returns to the gas. Otherwise, where no form stays the surface is taken to be clean, though a few molecules may still break there, and where only another form does, whose layer wasn't calculated, the precursor has no rate. A layer is full by our own cut-off on what a further molecule gains, and a missing molecule's site is as it was before the inhibitor came. Further bonds, cross-links and reactions of a molecule's leftover ligands are left out, and only a few sorts of loss were searched. A form that has given off a by-product is assumed not to return, though on a hydroxylated oxide it might, by taking a neighbouring OH's proton.", "the_inhibitor's_fate": {"Cu(111)": {"note": "These leave out its decomposition, which has no calculated rate.", "r²SCAN+rVV10": ["stays in another form", "stays unless it decomposes", "stays unless it decomposes"], "rev-vdW-DF2": ["stays but may not fill its layer", "stays but may not fill its layer", "stays only if its by-product can't return"], "optB88-vdW": ["stays but may not fill its layer", "stays only if its by-product can't return", "stays only if its by-product can't return"]}, "SiOCH": {"r²SCAN+rVV10": ["reacts too slowly to stay", "reacts too slowly to stay", "reacts too slowly to stay"], "rev-vdW-DF2": ["reacts too slowly to stay", "reacts too slowly to stay", "reacts too slowly to stay"], "optB88-vdW": ["reacts too slowly to stay", "reacts too slowly to stay", "reacts too slowly to stay"], "HSE06-D3(BJ)": ["reacts too slowly to stay", "reacts too slowly to stay", "reacts too slowly to stay"], "ωB97M-V": ["reacts too slowly to stay", "reacts too slowly to stay", "reacts too slowly to stay"]}}, "log10_of_the_precursor's_uptake_on_Cu(111)_over_that_on_SiOCH": {"without the inhibitor": {"r²SCAN+rVV10": ["-2.3 to 0.7", "-4.2 to 1.4", "-5.4 to 1.8"], "rev-vdW-DF2": ["-7.3 to 1.5", "-8.1 to 2.0", "-8.7 to 2.3"], "optB88-vdW": ["-8.0 to 0.1", "-9.0 to 0.5", "-9.5 to 1.0"], "spread": [5.7, 4.8, 4.1]}}, "at_250_C": {"the inhibitor": "By r²SCAN+rVV10, on Cu(111) the inhibitor stays unless it decomposes, and on SiOCH it reacts too slowly to stay. On Cu(111) the layer's form lasts only if the H that it loses is carried off. On Cu(111) H₂O removes a better-held molecule of the layer in very roughly 10^0 s (C₆H₉* + H₂O → hexyne + OH*, +0.7 eV), which may only thin it, as it's crowded. What that leaves can differ from the calculated gap. On Cu(111) no rate is given for the layer's loss by heat.", "without the inhibitor": "By r²SCAN+rVV10, on Cu(111) the precursor is taken up by reacting (HfCl₄ → HfCl₃* + Cl*), at about 10^-1 s⁻¹, or at about 10^4 s⁻¹ if that product, which can fall back, is used up at once. On SiOCH the precursor is taken up by reacting (O–H* + HfCl₄ → O–HfCl₃* + HCl), at about 10^3 s⁻¹. Its calculated uptake is left undecided between the two by all 3 methods."}}, "run_times": {"about": "Measured hours of all the calculations that this pair draws on, most of which other records share. A card is a GPU.", "programs": ["dft", "dft", "PET-MAD-S 1.6.0", "simple-dftd3 1.7"], "r²SCAN+rVV10": {"core_hours": 608.65}, "rev-vdW-DF2": {"core_hours": 96.99}, "optB88-vdW": {"core_hours": 94.87}, "HSE06-D3(BJ)": {"core_hours": 0.17, "card_hours": 0.06}, "ωB97M-V": {"core_hours": 0.41, "card_hours": 0.14}, "searches, and other runs": {"core_hours": 252.11, "card_hours": 0.12}}}